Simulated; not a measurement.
{"formula": "IrO(PO4)", "space_group": "C2/c", "property": "band gap", "method": {"name": "HSE06, without phonons or spin–orbit coupling", "program": "dft", "known_error": "In our tests HSE06 left no gap in two magnets that are measured to have one of about 1 eV or more."}, "notes": ["The calculation keeps the crystal's symmetry, so it could miss a gap that needs orbitals or charges to order, or atoms to pair.", "Spin–orbit coupling, which is left out, can open a gap in a partly filled 4d or 5d shell.", "An atomic sphere holds only a third to three quarters of a 4d or 5d ion's spin.", "The remaining notes are on the crystal's structure and ground state.", "Without a U, r²SCAN can turn an insulating oxide or halide with moments into a metal.", "The magnetic orders were compared without spin–orbit coupling, which is strong on Ir, and can change which is lowest.", "r²SCAN can give a metal moments that are too large, or that the real one lacks, and can choose the wrong order."], "caution": "The crystal's structure or ground state is in some doubt; see the notes after the results.", "structure": {"cell": {"a": 6.583, "b": 8.065, "c": 7.004, "beta": 115.72}, "sites": [["Ir", "4a", 0, 0, 0], ["P", "4e", 0, 0.3251, 0.25], ["O", "4e", 0, 0.9208, 0.25], ["O", "8f", 0.1084, 0.2187, 0.1364], ["O", "8f", 0.1818, 0.437, 0.4115]], "relaxed_in": "r²SCAN", "starting_structure": "a calculated one from the Alexandria database"}, "values": {"band_gap_eV": 0.0, "sizes_of_the_largest_moments_within_atomic_spheres_μB": {"Ir": 0.5, "O": 0.26}}, "ground_state": {"method": "r²SCAN", "program": "dft", "energy_above_hull_meV_per_atom": 7, "band_gap_eV": 0.0, "band_gap_with_spin_orbit_eV": 0.0, "magnetic_order": "ferromagnetic"}, "notes_on_the_results": {"notes": ["Neither spin has a gap at the Fermi level in HSE06.", "The remaining notes are on the crystal's structure and ground state.", "By the formula's charges, its Ir has four 5d electrons, and in an octahedron spin–orbit coupling usually leaves such an ion with no moment (J = 0). So the real crystal may well have no moments on Ir, and no order of them. In our tests K₂OsBr₆ and Ba₂YIrO₆ kept their moments even with the coupling, though both are really non-magnetic (Warzanowski et al., doi:10.1103/PhysRevB.108.125120, 2023; and Hammerath et al., arXiv:1707.06027, 2017)."]}, "run_times": {"this_property": ["HSE06 single point with band energies, 2 runs (14 atoms, 100 k-points, bands at 11 k-points, spin-polarised): 4.7 to 5.4 min each on 16 vCPUs (AMD EPYC).", "PBEsol+U single point, 6 runs (14 atoms, 18 k-points, spin-polarised): 6 to 13 s each on 4 vCPUs (AMD EPYC), summing to 55 s.", "PBEsol+U search for the lowest filling of the orbitals (14 atoms, 18 k-points, spin-polarised, light settings): 41 s on 4 vCPUs (AMD EPYC).", "Together these used 2.8 vCPU-hours."]}}